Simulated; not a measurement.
{"formula": "La4Rh", "space_group": "Pm", "property": "electric field gradients and quadrupole couplings", "method": {"name": "r²SCAN", "program": "dft", "known_error": "In our tests on 74 crystals, none a known magnet or with a U, 83 quadrupole couplings lay typically 10% from the measured ones, but small ones can be far off, and in four salts with nearly degenerate d orbitals Fe's Mössbauer splittings were mostly 1.6 to 3 times too large."}, "notes": ["The gradients are for atoms at rest. Vzz is the tensor's principal value of largest size. A coupling is the size of eQVzz/h, for the isotope's tabulated quadrupole moment Q (Stone, IAEA, INDC(NDS)-0833, 2021). A site's number counts its element's sites in the structure's order.", "The gradients are those of the magnetic state, whose order, uneven filling of the orbitals or slight distortion can give a site a gradient or an asymmetry that the structure's symmetry forbids. Where it makes a site's atoms differ, the largest is given. An NQR line leaves out the hyperfine field of that order, which would split it."], "caution": "Some of these results are doubtful; see the notes after them.", "structure": {"cell": {"a": 6.635, "b": 10.325, "c": 7.3, "beta": 90.53}, "sites": [["La", "1a", 0, 0, 0], ["La", "1a", 0.193, 0, 0.5024], ["La", "1b", 0.5041, 0.5, 0.5572], ["La", "1b", 0.6864, 0.5, 0.0788], ["La", "2c", 0.0084, 0.3191, 0.7113], ["La", "2c", 0.1739, 0.3189, 0.2136], ["La", "2c", 0.5197, 0.1776, 0.8751], ["La", "2c", 0.6728, 0.1815, 0.3728], ["Rh", "1a", 0.4172, 0, 0.17], ["Rh", "1a", 0.7719, 0, 0.67], ["Rh", "1b", 0.9299, 0.5, 0.4173]], "relaxed_in": "r²SCAN", "starting_structure": "a guess, made by putting other elements into another crystal's structure, and relaxing or resizing it with learned potentials"}, "values": {"sites": {"La1": {"Vzz_1e21_V_per_m2": -5.91, "asymmetry": 0.64, "Vzz_axis": "towards a neighbouring Rh", "isotope": "139La", "quadrupole_coupling_size_MHz": 29.4, "highest_NQR_line_MHz": 6.03}, "La2": {"Vzz_1e21_V_per_m2": -6.8, "asymmetry": 0.37, "Vzz_axis": "towards a neighbouring Rh", "isotope": "139La", "quadrupole_coupling_size_MHz": 33.9, "highest_NQR_line_MHz": 7.16}, "La3": {"Vzz_1e21_V_per_m2": -6.56, "asymmetry": 0.35, "Vzz_axis": "along a", "isotope": "139La", "quadrupole_coupling_size_MHz": 32.7, "highest_NQR_line_MHz": 6.92}, "La4": {"Vzz_1e21_V_per_m2": -3.47, "asymmetry": 0.85, "Vzz_axis": "at 22° to its shortest bond (to Rh)", "isotope": "139La", "quadrupole_coupling_size_MHz": 17.3, "highest_NQR_line_MHz": 3.42}, "La5": {"Vzz_1e21_V_per_m2": -3.05, "asymmetry": 0.83, "Vzz_axis": "at 19° to its shortest bond (to Rh)", "isotope": "139La", "quadrupole_coupling_size_MHz": 15.2, "highest_NQR_line_MHz": 3.01}, "La6": {"Vzz_1e21_V_per_m2": -3.09, "asymmetry": 0.69, "Vzz_axis": "at 35° to its shortest bond (to Rh)", "isotope": "139La", "quadrupole_coupling_size_MHz": 15.4, "highest_NQR_line_MHz": 3.13}, "La7": {"Vzz_1e21_V_per_m2": -5.12, "asymmetry": 0.42, "Vzz_axis": "towards a neighbouring Rh", "isotope": "139La", "quadrupole_coupling_size_MHz": 25.5, "highest_NQR_line_MHz": 5.37}, "La8": {"Vzz_1e21_V_per_m2": -4.42, "asymmetry": 0.54, "Vzz_axis": "at 58° to its shortest bond (to Rh)", "isotope": "139La", "quadrupole_coupling_size_MHz": 22.0, "highest_NQR_line_MHz": 4.58}, "Rh1": {"Vzz_1e21_V_per_m2": 8.97, "asymmetry": 0.36}, "Rh2": {"Vzz_1e21_V_per_m2": 9.13, "asymmetry": 0.55}, "Rh3": {"Vzz_1e21_V_per_m2": 10.1, "asymmetry": 0.21}}}, "ground_state": {"method": "r²SCAN", "program": "dft", "energy_above_hull_meV_per_atom": 21, "magnetic_order": "ferromagnetic", "kind_of_order_is_decided_in_this_method": false}, "notes_on_the_results": {"notes": ["At Rh1, Rh2 and Rh3, a coarser mesh of k-points may change the gradient by up to a quarter, or by 0.04 × 10²¹ V/m² where it is small.", "Where the asymmetry is near 1, Vzz's sign and axis say little.", "The remaining notes are on the crystal's structure and ground state.", "The magnetic order is undecided, since the lowest states are too close to rank with confidence. DFT often gives a metal weak moments that the real one lacks, so this one's may not be real."]}, "run_times": {"this_property": ["r²SCAN single point with electric field gradients, 2 runs (15 atoms, spin-polarised): 5.9 min (180 k-points) and 8.3 min (400 k-points) on 16 vCPUs."]}}